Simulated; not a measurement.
{"formula": "Lu2OsPd", "space_group": "P4/mmm", "property": "electric field gradients and quadrupole couplings", "method": {"name": "r²SCAN", "program": "our DFT code", "known_error": "These runs use's own PAW data, which differ from the ground state's."}, "notes": ["The gradients are for atoms at rest. Vzz is the tensor's principal value of largest size. A coupling is the size of eQVzz/h, for the isotope's tabulated quadrupole moment Q (Stone, IAEA, INDC(NDS)-0833, 2021).", "Spin–orbit coupling is left out, which can move the gradients at and beside Lu and Os. In our tests it moved some heavy elements' by next to nothing, and Bi's in Bi₂Se₃ by over half.", "We haven't compared a gradient at Os with measurement, so the known error doesn't cover it."], "caution": "Some of these results are doubtful; see the notes after them.", "structure": {"cell": {"a": 3.372, "c": 6.693}, "sites": [["Lu", "2g", 0, 0, 0.2389], ["Os", "1c", 0.5, 0.5, 0], ["Pd", "1d", 0.5, 0.5, 0.5]], "relaxed_in": "r²SCAN", "starting_structure": "a calculated one from the Alexandria database"}, "values": {"sites": {"Lu": {"Vzz_1e21_V_per_m2": 5.24, "asymmetry": 0.0, "isotope": "175Lu", "quadrupole_coupling_size_MHz": 442, "highest_NQR_line_MHz": 94.7}, "Os": {"Vzz_1e21_V_per_m2": 13.5, "asymmetry": 0.0, "Vzz_axis": "along c", "isotope": "189Os", "quadrupole_coupling_size_MHz": 280, "highest_NQR_line_MHz": 140}, "Pd": {"Vzz_1e21_V_per_m2": -6.48, "asymmetry": 0.0, "isotope": "105Pd", "quadrupole_coupling_size_MHz": 103, "highest_NQR_line_MHz": 31.0}}}, "ground_state": {"method": "r²SCAN", "program": "our DFT code", "energy_above_hull_meV_per_atom": 0, "magnetic_order": "none"}, "notes_on_the_results": {"notes": ["By Löwdin's projections in our DFT code, Os's d orbitals hold 7.15 electrons, and dxy + dx²−y² − (dxz + dyz)/2 − dz² is −0.09, with z along the axis of Vzz. These counts move charge from anions to cations, so they compare only between sites with like neighbours, and to about 0.03 electron. A positive imbalance makes Vzz more positive, but uneven p orbitals, which aren't counted, often outweigh it.", "The gradient at Pd is what is left of large parts that cancel. In our repeats of gradients over 0.3 × 10²¹ V/m² that passed our other checks, our DFT code's and VASP's sizes differed by over a quarter at 3 of 36 sites of Pd.", "At Lu and Pd, a coarser mesh of k-points may change the gradient by up to a quarter, or by 0.04 × 10²¹ V/m² where it is small.", "The remaining notes are on the crystal's structure and ground state.", "Learned potentials relaxed some other structures of this formula and put them higher, and DFT didn't calculate them, so one may still be lower."]}, "run_times": {"this_property": ["Our DFT code, r²SCAN single point with electric field gradients (4 atoms, 13,520 k-points): 3.8 min on 4 vCPUs (Intel Xeon).", "Our DFT code, r²SCAN single point with electric field gradients on a coarser k-mesh as a check (4 atoms, 5,202 k-points): 1.7 min on 4 vCPUs (Intel Xeon).", "Our DFT code, r²SCAN single point (4 atoms, 2,744 k-points): 61 s on 4 vCPUs (Intel Xeon).", "Together these used 26 vCPU-minutes."]}}